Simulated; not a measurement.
{"material": "amorphous In₇₄Mg₂₆ oxide", "nominal_atomic_percent": {"In": 31.22, "Mg": 10.97, "O": 57.81}, "how_its_cells_were_made": "The learned potential PET-MAD-S 1.6 cooled 6 melts of about 100 atoms (starting temperature 3100 to 3600 K) at 72 to 670 K/ps, with its pressure corrected to DFT's, to 45% of their starting temperature, and then to 300 K in a few ps. VASP, in r²SCAN+rVV10 without spin, then relaxed each glass's atoms and volume at 0 K. Springs kept the hot anions from pairing. So fast a quench leaves more disorder than a real glass has, and the composition may really crystallise or unmix.", "cell": "Number 2 of 6. One cell's values scatter about the glass's.", "atoms_in_the_cell": {"In": 32, "Mg": 11, "O": 59}, "structure": {"method": "A learned potential's quench, last relaxed in r²SCAN+rVV10 by our DFT code.", "cubic_cell_side_angstrom": 10.952, "positions_angstrom": {"In": [[1.47, 4.79, 8.13], [8.65, 7.33, 1.8], [3.09, 7.76, 8.22], [5.58, 3.07, 4.08], [4.64, 10.69, 2.41], [2.53, 10.89, 7.97], [6.6, 7.9, 7.17], [1.97, 2.05, 10.36], [0.83, 7.13, 10.61], [8.39, 7.71, 9.86], [9.46, 5.46, 7.2], [9.57, 8.12, 4.78], [10.13, 0.39, 5.33], [8.19, 10.94, 2.46], [6.56, 8.84, 4.27], [0.7, 5.48, 2.9], [7.96, 1.92, 10.46], [10.06, 4.45, 10.56], [0.01, 9.03, 7.45], [7.97, 10.7, 7.82], [10.3, 2.15, 8.01], [2.18, 10.64, 4.91], [6.1, 10.06, 10.42], [2.89, 9.91, 10.9], [3.27, 2.65, 2.08], [10.38, 10.25, 10.51], [10.61, 2.07, 2.33], [1.4, 3.28, 5.14], [6.8, 4.91, 9.37], [4.34, 5.16, 6.72], [3.76, 5.36, 0.13], [6.78, 4.64, 1.47]], "Mg": [[7.3, 3.03, 7.05], [2.99, 8.12, 2.58], [7.12, 5.58, 4.46], [4.28, 2.26, 7.19], [8.91, 3.3, 4.45], [3.81, 5.53, 3.39], [5.59, 7.51, 1.39], [5.43, 0.37, 5.39], [1.55, 7.33, 5.56], [4.92, 2.07, 10.18], [0.67, 9.74, 2.41]], "O": [[6.44, 3.29, 10.8], [1.27, 8.48, 9.06], [0.93, 1.36, 4.53], [1.34, 0.08, 10.01], [8.74, 1.52, 6.68], [10.01, 8.14, 0.32], [2.86, 3.57, 6.71], [8.56, 3.61, 8.76], [2.54, 6.08, 9.57], [6.37, 10.91, 3.62], [6.97, 9.07, 8.83], [5.16, 5.12, 4.84], [3.61, 0.5, 6.22], [7.15, 0.44, 0.79], [2.04, 9.07, 6.49], [2.6, 10.1, 2.97], [7.4, 3.81, 3.35], [10.23, 10.89, 1.57], [0.64, 5.38, 0.82], [9.23, 9.69, 6.28], [0.2, 9.6, 4.33], [3.84, 9.58, 9.03], [1.44, 2.0, 1.42], [2.09, 6.83, 3.81], [2.42, 6.2, 6.86], [0.59, 3.23, 9.37], [3.48, 3.38, 10.95], [9.13, 1.39, 3.74], [9.37, 0.83, 9.4], [5.89, 2.18, 5.93], [5.57, 3.9, 7.96], [8.41, 9.01, 3.22], [8.17, 4.46, 5.89], [4.86, 4.05, 2.31], [6.45, 0.89, 9.12], [3.97, 0.83, 0.65], [0.03, 3.86, 6.73], [3.44, 1.64, 8.85], [7.55, 7.31, 5.37], [10.66, 3.76, 3.71], [9.51, 9.24, 8.89], [10.66, 5.82, 8.99], [4.83, 8.57, 3.29], [9.37, 2.87, 0.8], [10.63, 7.13, 6.33], [4.91, 6.92, 7.66], [7.84, 6.45, 8.25], [0.51, 0.39, 7.23], [4.19, 1.52, 3.6], [5.72, 5.97, 10.82], [8.41, 5.68, 0.18], [9.97, 6.68, 3.28], [2.39, 4.11, 3.49], [6.36, 9.79, 6.21], [6.88, 6.46, 2.62], [4.69, 9.22, 0.76], [1.67, 8.6, 1.05], [3.81, 6.58, 1.73], [7.25, 8.42, 0.54]]}}, "density": {"method": "The volume that VASP's r²SCAN+rVV10 gave after the learned potential's quench.", "known_error": "It was 4% from the measured density (root mean square) in 45 oxide glasses and dense films.", "g_per_cm3": 6.18}, "thermal_conductivity": {"method": "Calculated by the harmonic theory of Allen and Feldman, in r²SCAN+rVV10 without spin, by our plane-wave PAW DFT code. That relaxed the cell's atoms again at its volume, to 0.003 eV/Å, and found its force constants by perturbation theory, at 500 eV and Γ. They were interpolated to 4×4×4 wavevectors, with the long-ranged forces of the Born charges. A mode's diffusivity sums its couplings to the others by the heat flux, and we gave that sum's delta function a Gaussian's standard deviation of 1 meV, which is four spacings of the lower half of the modes. The modes have Bose–Einstein statistics, and the structure is frozen at every temperature. Anharmonicity, the long free paths of sound waves, any electrons' heat and a film's interfaces are left out.", "known_error": "It usually reads low, and it failed its check on films. For about 55 bulk oxide glasses at room temperature, it gave a median 0.8 of the measured value, and 0.65 to 1.1 for eight in ten. About a quarter of those were measured as diffusivities, which we multiplied by our own heat capacities. For 19 oxide and nitride films the median was 0.8 too, but that range was 0.5 to 1.6, and it predicted the changes between one laboratory's films no better than assuming none. In–Zn and In–Ga–Zn oxides read 0.45 to 0.75, and no oxide of Hf or Zr could be checked. Other temperatures are nearly unchecked, and the cold values can be much lower still, as Si₃N₄'s was at 100 K.", "at_300_k_w_per_m_k": 0.815, "along_x_y_and_z_at_300_k_w_per_m_k": [0.775, 0.812, 0.857], "by_temperature_w_per_m_k": {"100 K": 0.433, "150 K": 0.584, "200 K": 0.692, "250 K": 0.765, "300 K": 0.815, "400 K": 0.874, "500 K": 0.906, "600 K": 0.924}}, "dielectric_response": {"method": "Perturbation theory in r²SCAN+rVV10 by our DFT code, on a shifted 2×2×2 mesh, with the ions' part from the harmonic modes at Γ. One soft mode can dominate that part in a cell.", "known_error": "These weren't themselves checked against measurements. In 356 oxide cells both constants were a median 2% above those of a method in VASP, whose static constant erred by about 25% against measured oxides. That one was 1.6 to 1.8 times too high for five of nine films with much La or Zr, and only 0.4 to 0.6 of the four highest measured constants, those of Nb₂O₅, SrTa₂O₆, LaLuO₃ and a bismuth borate.", "electronic_dielectric_constant": 4.11, "static_dielectric_constant": 13.6, "mean_born_charges_e": {"In": 3.16, "Mg": 2.09, "O": -2.11}}, "notes_on_the_results": {"remarks": ["3 of the 6 melts showed Bragg peaks at first, and ended amorphous only when cooled again, faster."]}, "run_times": ["r²SCAN+rVV10 relaxation, perturbation theory with a field and Allen–Feldman sums in our DFT code (102 atoms): 665 s on 16 vCPUs (AMD EPYC)."]}